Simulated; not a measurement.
{"material": "amorphous In₄₄Zn₃₉Sn₁₇ oxide", "family": "amorphous oxide semiconductors", "design": {"base": "In", "second": "Zn", "second_percent": 39, "third": "Sn", "third_percent": 17, "fourth": null, "fourth_percent": 0}, "nominal_atomic_percent": {"In": 18.41, "O": 58.16, "Sn": 7.11, "Zn": 16.32}, "method": "One cell of this glass, which learned potentials quenched from the melt and DFT then relaxed. One cell's values scatter about the glass's. Springs kept the hot anions from pairing. So fast a quench leaves more disorder than a real glass has, and the composition may really crystallise or unmix. VASP then calculated the cells in r²SCAN+rVV10 at one k-point, without spin. A cell counts as relaxed if no force is over 0.15 eV/Å. A learned potential proposes how the ions follow a strain or a field, and directions in which it slides are pinned. That can leave one cell's modulus a fifth too high. The moduli are Voigt's averages, an upper bound. Neighbours are counted within 1.32 times the cation's usual distance to its three nearest anions, and their means are over the cations. The mean bond length averages each kind of bond's median. The formation energy is from the elements' crystals and molecules, whose runs had their own cutoff and k-meshes, with no correction. The electrons' responses are plain r²SCAN's. ε∞ is from our DFT code, by perturbation theory on a 3×3×3 mesh, with the cells as VASP had relaxed them. The ions' part of κ is VASP's, with Born charges from a finite field at one k-point. The spectrum is VASP's, of independent electrons on a 3×3×3 mesh, with the empty bands raised by HSE06's shift. Tauc's line is fitted where α is 30,000 to 200,000 per cm, and no gap is given where it ends well below the cells' lowest transitions. The index is at 633 nm, from our DFT code's ε∞, with that spectrum's dispersion.", "check_against_measurements": {"summary": "Against measurements on dense films and bulk glasses of oxides and oxynitrides, this method's mean error, and its root-mean-square error in a change, were: density 1% low and 5% (45 cases); Young's modulus 18% low and 21% (29 cases); index 1% high and 3% (34 cases); dielectric constant κ 3% low and 37% (76 cases); Tauc gap 13% low and 23% (31 cases, and 1 with no value). Over amorphous materials of all sorts, they were 1% high and 2% for 50 bond lengths, and 1% high and 13% for 53 coordination numbers. No formation energy or thermal conductivity was compared. Those cases had ε∞ from VASP's finite field at one k-point, so the index and κ with our DFT code's ε∞ haven't been compared with measurements.", "properties": {"density": {"bar": "met", "least_change_taken_as_resolved": "12%"}, "Young's modulus": {"bar": "missed, with an error in a change of 21% (23% among films), against a bar of 11% and 64% for predicting no change", "least_change_taken_as_resolved": "26%"}, "refractive index": {"bar": "missed, with an error in a change of 4.1% among films, against a bar of 3.5% and 19% for predicting no change", "least_change_taken_as_resolved": "7%"}, "dielectric constant κ": {"bar": "missed, with an error in a change of 37% (45% among films), against a bar of 15% and 90% for predicting no change", "least_change_taken_as_resolved": "57%"}, "mean bond length": {"bar": "missed, with an error in a change of 2.7% among films, against a bar of 2% and 22% for predicting no change", "least_change_taken_as_resolved": "4%"}, "mean coordination number": {"bar": "missed, with an error in a change of 13% (15% among films), against a bar of 10% and 69% for predicting no change", "least_change_taken_as_resolved": "17%"}}}, "atoms_in_the_cell": {"In": 18, "O": 57, "Sn": 7, "Zn": 16}, "density_g_per_cm3": 6.307, "youngs_modulus_gpa": 103.646, "mean_coordination": 5.024, "mean_bond_length_angstrom": 2.087, "formation_energy_ev_per_atom": -1.699, "static_dielectric_constant": 13.503, "refractive_index": 2.167, "bulk_modulus_gpa": 98.313, "shear_modulus_gpa": 39.132, "electronic_dielectric_constant": 4.37, "hse06_gap_between_levels_at_gamma_ev": 2.135, "failures": [], "structure_from_the_learned_potential": {"cubic_cell_side_angstrom": 10.883, "positions_angstrom": {"In": [[6.535, 2.267, 1.587], [8.726, 3.794, 4.386], [6.631, 1.305, 8.989], [3.12, 6.399, 9.767], [3.516, 3.724, 1.246], [3.58, 3.123, 8.498], [4.599, 6.64, 6.988], [9.808, 6.544, 6.62], [3.72, 0.276, 0.099], [3.485, 7.832, 1.763], [0.95, 3.485, 3.267], [6.844, 3.801, 6.77], [9.099, 8.89, 1.362], [4.663, 4.278, 4.183], [10.829, 6.6, 10.24], [6.04, 9.002, 10.047], [5.917, 0.631, 4.82], [1.168, 0.953, 8.266]], "O": [[8.179, 2.545, 7.931], [10.569, 4.499, 0.173], [8.995, 4.602, 6.299], [2.337, 2.286, 7.049], [7.508, 9.882, 0.429], [0.738, 5.816, 5.819], [9.743, 0.16, 1.593], [2.756, 4.372, 3.085], [4.591, 1.97, 0.831], [10.407, 8.6, 3.057], [10.816, 1.307, 10.093], [4.637, 2.282, 4.703], [10.274, 8.769, 10.305], [6.986, 10.619, 6.408], [4.198, 5.956, 0.653], [10.27, 8.515, 7.159], [4.144, 10.637, 6.272], [3.733, 5.535, 5.455], [5.065, 10.745, 9.306], [5.207, 6.852, 2.897], [1.918, 7.453, 0.311], [4.713, 9.306, 0.87], [7.446, 4.807, 0.052], [2.022, 0.168, 4.582], [3.43, 5.17, 8.062], [2.057, 10.301, 0.925], [7.604, 2.215, 5.372], [5.457, 2.608, 7.879], [6.655, 7.193, 10.87], [7.531, 8.623, 3.107], [5.681, 7.849, 5.673], [10.313, 4.979, 3.13], [1.405, 2.466, 1.456], [6.294, 5.514, 7.909], [7.466, 8.16, 8.53], [8.434, 0.042, 8.642], [2.57, 1.706, 9.737], [4.838, 10.056, 3.674], [10.431, 2.32, 4.132], [7.693, 5.822, 2.653], [6.954, 0.733, 2.924], [9.283, 10.863, 4.825], [5.472, 4.045, 2.182], [9.635, 6.749, 1.067], [2.534, 8.006, 3.578], [8.409, 3.124, 2.374], [4.416, 7.92, 8.758], [2.787, 8.151, 6.293], [9.331, 5.876, 8.739], [8.346, 7.518, 5.44], [1.943, 9.884, 8.633], [1.264, 6.708, 8.641], [6.608, 4.93, 4.914], [10.601, 1.044, 6.839], [7.504, 1.88, 10.729], [2.569, 4.25, 10.366], [0.57, 3.69, 8.492]], "Sn": [[0.92, 3.05, 10.405], [6.786, 6.991, 4.181], [6.084, 5.834, 1.368], [9.022, 4.808, 1.406], [3.303, 9.477, 4.791], [8.636, 0.875, 6.674], [7.458, 6.213, 9.323]], "Zn": [[3.18, 1.441, 5.623], [9.085, 9.031, 4.402], [0.26, 0.606, 4.993], [9.669, 3.73, 7.982], [2.25, 6.615, 4.923], [9.248, 9.158, 8.689], [7.074, 8.716, 6.694], [0.666, 0.607, 1.309], [6.224, 9.823, 2.203], [10.618, 6.818, 2.966], [1.298, 9.218, 10.428], [8.923, 1.023, 3.129], [1.262, 8.374, 7.496], [8.965, 0.628, 10.646], [3.855, 9.726, 7.949], [1.537, 5.049, 7.409]]}}, "structure_relaxed_by_dft": {"cubic_cell_side_angstrom": 10.853, "positions_angstrom": {"In": [[6.526, 2.27, 1.574], [8.715, 3.784, 4.379], [6.621, 1.307, 8.969], [3.099, 6.382, 9.734], [3.505, 3.703, 1.241], [3.568, 3.109, 8.481], [4.577, 6.627, 6.968], [9.782, 6.525, 6.597], [3.716, 0.266, 0.094], [3.462, 7.837, 1.75], [0.958, 3.478, 3.283], [6.814, 3.795, 6.746], [9.076, 8.855, 1.37], [4.646, 4.282, 4.164], [10.807, 6.575, 10.217], [6.04, 8.978, 10.009], [5.895, 0.638, 4.792], [1.156, 0.961, 8.247]], "O": [[8.15, 2.542, 7.908], [10.527, 4.476, 0.171], [8.961, 4.595, 6.288], [2.323, 2.292, 7.023], [7.51, 9.867, 0.404], [0.72, 5.768, 5.777], [9.726, 0.134, 1.608], [2.744, 4.387, 3.069], [4.59, 1.961, 0.81], [10.397, 8.577, 3.063], [10.791, 1.277, 10.08], [4.618, 2.287, 4.672], [10.242, 8.739, 10.276], [6.953, 10.6, 6.381], [4.192, 5.948, 0.629], [10.246, 8.494, 7.122], [4.128, 10.619, 6.246], [3.71, 5.518, 5.446], [5.059, 10.722, 9.274], [5.178, 6.839, 2.892], [1.894, 7.425, 0.312], [4.714, 9.282, 0.855], [7.414, 4.78, 0.051], [2.016, 0.157, 4.539], [3.424, 5.149, 8.045], [2.077, 10.246, 0.952], [7.573, 2.215, 5.349], [5.441, 2.609, 7.863], [6.68, 7.189, 0.008], [7.514, 8.6, 3.083], [5.643, 7.848, 5.646], [10.293, 4.962, 3.126], [1.406, 2.452, 1.477], [6.269, 5.5, 7.889], [7.449, 8.126, 8.5], [8.407, 0.035, 8.604], [2.568, 1.694, 9.716], [4.813, 10.025, 3.643], [10.408, 2.315, 4.139], [7.666, 5.802, 2.652], [6.93, 0.73, 2.908], [9.25, 10.837, 4.813], [5.456, 4.036, 2.172], [9.608, 6.733, 1.07], [2.507, 7.982, 3.561], [8.392, 3.106, 2.37], [4.412, 7.905, 8.743], [2.781, 8.119, 6.275], [9.311, 5.849, 8.718], [8.314, 7.498, 5.431], [1.944, 9.866, 8.615], [1.25, 6.677, 8.598], [6.579, 4.932, 4.904], [10.576, 1.027, 6.819], [7.509, 1.889, 10.697], [2.539, 4.247, 10.355], [0.567, 3.661, 8.481]], "Sn": [[0.907, 3.027, 10.398], [6.763, 6.978, 4.171], [6.061, 5.828, 1.363], [8.994, 4.798, 1.409], [3.299, 9.441, 4.777], [8.61, 0.879, 6.65], [7.439, 6.188, 9.301]], "Zn": [[3.156, 1.448, 5.589], [9.062, 9.006, 4.397], [0.262, 0.586, 4.977], [9.63, 3.74, 7.988], [2.222, 6.591, 4.896], [9.229, 9.133, 8.658], [7.041, 8.706, 6.676], [0.681, 0.583, 1.351], [6.213, 9.805, 2.184], [10.626, 6.794, 2.962], [1.283, 9.209, 10.401], [8.9, 1.026, 3.115], [1.266, 8.359, 7.48], [8.945, 0.597, 10.626], [3.856, 9.713, 7.928], [1.534, 5.004, 7.369]]}}, "run_times": ["r²SCAN response to a field in our DFT code, 4 runs (98 atoms): 27 to 37 s each on one H100."]}